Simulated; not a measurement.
{"formula": "Ca3AlAs3", "space_group": "Cmce", "property": "band gap", "method": {"name": "HSE06, without phonons or spin–orbit coupling, but for the values that name the coupling", "program": "dft", "known_error": "In our tests on 150 semiconductors to which it gave 1 to 4 eV, HSE06 missed the measured gap by 0.3 eV on average, and was up to about 1 eV too narrow in ionic ones."}, "notes": ["In our tests on 16 gaps under 4 eV, HSE06 with the coupling was 0.2 eV narrower than measured on average, and it can be 1 eV narrower in an ionic crystal."], "caution": "The crystal's structure or ground state is in some doubt; see the notes after the results.", "values": {"band_gap_eV": 1.62, "gap_type": "direct", "valence_top_at": "Γ", "conduction_bottom_at": "Γ", "least_direct_gap_eV": 1.62, "band_gap_with_spin_orbit_eV": 1.55}, "structure": {"cell": {"a": 18.314, "b": 6.319, "c": 12.086}, "sites": [["Ca", "8f", 0, 0.1757, 0.1501], ["Ca", "16g", 0.1781, 0.1866, 0.8684], ["Al", "8d", 0.4138, 0, 0], ["As", "8f", 0, 0.2193, 0.3925], ["As", "16g", 0.1606, 0.2166, 0.6228]], "relaxed_in": "r²SCAN+rVV10", "starting_structure": "a guess, made by putting other elements into another crystal's structure, and relaxing or resizing it with learned potentials"}, "ground_state": {"method": "r²SCAN+rVV10", "program": "dft", "energy_above_hull_meV_per_atom": 27, "band_gap_eV": 1.29, "magnetic_order": "none"}, "notes_on_the_results": {"notes": ["The gap with spin–orbit coupling is HSE06's, less the 0.07 eV that the coupling takes from the gap in r²SCAN on this structure.", "The remaining notes are on the crystal's structure and ground state.", "The crystal lies 27 meV per atom above another structure of this formula, one from the Materials Project in space group Pnma."]}, "run_times": {"this_property": ["HSE06 single point with band energies (28 atoms, 12 k-points, bands at 3 k-points): 37 s on 32 vCPUs (AMD EPYC).", "r²SCAN single point (28 atoms, 16 k-points): 23 s on 4 vCPUs (AMD EPYC).", "r²SCAN single point (28 atoms, 60 k-points): 24 s on 16 vCPUs (AMD EPYC).", "r²SCAN single point with band energies (28 atoms, 16 k-points, bands at 28 k-points): 20 s on 16 vCPUs (AMD EPYC).", "r²SCAN single point with band energies (28 atoms, 16 k-points, bands at 4 k-points): 21 s on 4 vCPUs (AMD EPYC).", "r²SCAN+SOC single point with band energies (28 atoms, 16 k-points, with a search for the band edges over many further k-points): 43 s on 16 vCPUs (AMD EPYC).", "Together these used 46 vCPU-minutes.", "Of these, the runs added for a study of the band edges with spin–orbit coupling (methods run: r²SCAN, r²SCAN+SOC) used 26 vCPU-minutes.", "A calculation may also rest on runs that weren't added for it."]}}